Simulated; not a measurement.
{"formula": "CeNiCl6", "space_group": "P-31m", "property": "orbital make-up of the electronic states", "method": {"name": "r²SCAN+U+rVV10 (U = 2.4 eV on Ni), with Löwdin's projections of the states", "program": "our DFT code", "known_error": "In our tests on eleven compounds of Cr to Ni, VASP's U, which acts on other orbitals than our DFT code's, gave the d states 1 to 9 points more of the valence edge, in one made the lowest empty state another band's, and moved the d states' centre up by up to 0.4 eV and the anion's p down by up to 0.6 in the five where those were compared, while another choice of orbitals often changes a share by 10 to 60% of itself."}, "notes": ["Our DFT code projects the states on free atoms' orbitals, made orthogonal by Löwdin's method, and our own script averages over energy, so counts and shares are approximate.", "A shell's centre is the mean energy of the middle 80% of its filled states, over all its element's atoms, and its marks are the means around their 10% and 90% points. Its count includes its share of the bonds, so a formally empty shell has one too.", "Energies are from the valence-band top, and states are counted down to −12 eV, or −17 for Ce 5d and Cl 3p. A shell may have gaps between its marks, so its centre is a mean and needn't be a level. Weight in a distant band can pull a mark far out, and the centre too.", "The U lowers the filled states of the shell that it acts on and raises the empty ones, so these figures depend on its size.", "The shares of the highest filled and the lowest empty state are means over any states that are degenerate with them. Those within 0.3 eV can differ, since a flatter band nearby can outweigh that state.", "Most metals' empty p shells aren't projected on, so their neighbours' counts and shares take in part of that weight.", "The d shell of Ce is wide enough to take in part of the neighbours' states, so its weight in the filled states can be too high.", "These states are calculated without spin–orbit coupling, which would split Ce 4f.", "The remaining notes are on the crystal's structure and ground state.", "In our tests on five chlorides and bromides, the gap in r²SCAN with a U was up to 1.5 eV too narrow.", "r²SCAN+U+rVV10 can choose the wrong magnetic order, or give one to a crystal that really has none."], "caution": "The crystal's structure or ground state is in some doubt; see the notes after the results.", "structure": {"cell": {"a": 6.222, "c": 6.393}, "sites": [["Ce", "1a", 0, 0, 0], ["Ni", "1b", 0, 0, 0.5], ["Cl", "6k", 0.3139, 0, 0.2755]], "relaxed_in": "r²SCAN+U+rVV10 (U = 2.4 eV on Ni)", "starting_structure": "a calculated one from the Alexandria database"}, "values": {"filled_shells": {"Ce 5d": {"electrons_per_atom": 2.0, "centre_eV": null, "lower_mark_eV": null, "upper_mark_eV": -1.1}, "Ce 4f": {"electrons_per_atom": 1.0, "centre_eV": -0.88, "lower_mark_eV": -1.9, "upper_mark_eV": -0.4}, "Ni 3d": {"electrons_per_atom": 8.3, "centre_eV": -3.0, "lower_mark_eV": -4.8, "upper_mark_eV": -1.0}, "Cl 3p": {"electrons_per_atom": 5.3, "centre_eV": -1.45, "lower_mark_eV": -3.1, "upper_mark_eV": -0.4}}, "shares_within_0.3_eV_of_the_valence_band_top_percent": {"Cl 3p": 90, "Ni 3d": 7, "Ce 4f": 2}, "shares_within_0.3_eV_of_the_conduction_band_bottom_percent": {"Ce 4f": 96, "Cl 3p": 3}, "shares_of_the_highest_filled_state_percent": {"Cl 3p": 100}, "shares_of_the_lowest_empty_state_percent": {"Ce 4f": 100}}, "ground_state": {"method": "r²SCAN+U+rVV10", "program": "our DFT code", "energy_above_hull_meV_per_atom": 94, "magnetic_order": "antiferromagnetic"}, "notes_on_the_results": {"notes": ["Part of Ce 5d lies far down, among the s bands, which pull its lower mark down to −13.8 eV, and can pull its centre too, which comes out at −4.16 eV, so neither is given as a value.", "The remaining notes are on the crystal's structure and ground state.", "The crystal's relaxation moved far from the starting structure.", "The crystal's relaxation began in space group C2/m with 8 atoms in the primitive cell, and ended within 0.03 Å of the higher symmetry of space group P-31m."]}, "run_times": {"this_property": ["Our DFT code, r²SCAN+U+rVV10 single point with density of states (16 atoms, 75 k-points, 605-point k-mesh for the density of states, spin-polarised): 98 s on 16 vCPUs (Intel Xeon)."]}}